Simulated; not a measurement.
{"formula": "CaAu2In4", "space_group": "Cmmm", "property": "Mössbauer parameters", "of": {"nucleus": "197Au"}, "method": {"name": "r²SCAN", "program": "dft", "known_error": "Those of linear gold(I) were 11 to 38% too small, and those of square-planar gold(III) up to 1.9 mm/s off, most of all where the measured one is near zero."}, "notes": ["Spin–orbit coupling is left out, which can move the gradients at and beside Au and In. In our tests it moved some heavy elements' by next to nothing, and Bi's in Bi₂Se₃ by over half.", "The line was fitted to shifts from −1.47 to +2.45 mm/s, so one outside that range may be further off."], "values": {"sites": {"Au": {"isomer_shift_mm_per_s": null, "quadrupole_splitting_mm_per_s": -2.39, "Vzz_1e21_V_per_m2": -22.3, "asymmetry": 0.25, "Vzz_axis": "along b (towards a neighbouring Au)"}}}, "structure": {"cell": {"a": 4.452, "b": 17.736, "c": 4.284}, "sites": [["Ca", "2a", 0, 0, 0], ["Au", "4j", 0, 0.4248, 0.5], ["In", "4i", 0, 0.3153, 0], ["In", "4j", 0, 0.1724, 0.5]], "relaxed_in": "r²SCAN", "starting_structure": "a calculated one from the Alexandria database"}, "ground_state": {"method": "r²SCAN", "program": "dft", "energy_above_hull_meV_per_atom": 119, "magnetic_order": "none"}, "notes_on_the_results": {"notes": ["The parameters are for atoms at rest. Velocities are for the γ ray of 77.3 keV. The splitting has the sign of eQVzz, for the ground level's tabulated quadrupole moment Q of +547 mb (Stone, IAEA, INDC(NDS)-0833, 2021).", "At Au the isomer shift comes out as +3.83 mm/s.", "By Löwdin's projections in the DFT code, Au's d orbitals hold 9.68 electrons, and dxy + dx²−y² − (dxz + dyz)/2 − dz² is +0.01, with z along the axis of Vzz. These counts move charge from anions to cations, so they compare only between sites with like neighbours, and to about 0.03 electron. A positive imbalance makes Vzz more positive, but uneven p orbitals, which aren't counted, often outweigh it.", "The isomer shift is against a source in Pt, from the density at the nucleus by a straight line that is fitted to the measured shifts of 12 sites. It misses those by nearly a fifth of their range, so the shift isn't given as a value."]}, "run_times": {"this_property": ["r²SCAN single point with electric field gradients (7 atoms, 2,376 k-points): 56 s on 4 vCPUs (Intel Xeon).", "r²SCAN single point with electric field gradients on a coarser k-mesh as a check (7 atoms, 1,152 k-points): 36 s on 4 vCPUs (Intel Xeon).", "r²SCAN single point (7 atoms, 512 k-points): 48 s on 4 vCPUs (Intel Xeon).", "Together these used 9.3 vCPU-minutes."]}}